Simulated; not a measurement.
{"formula": "TiRh2Zn", "space_group": "P4/mmm", "property": "relaxed structure and formation energy", "method": {"name": "r²SCAN", "program": "dft", "known_error": "On alloys and other crystals with few anions or none in our tests, it missed measured formation enthalpies by 0.05 eV per atom and volumes by 1.5% on average. Its competing phases and elements may have used any of our builds. Put on one zero, their energies agreed within 0.13 meV per atom in nine of ten, but about one magnetic run in fifty ended in another state."}, "notes": ["A learned potential took the relaxation's first steps, and DFT finished it. No distortion of lower symmetry was looked for, except any that an order of spins or orbitals brings, so the crystal may be unstable against one.", "The hull is built from a list of measured and predicted phases of these elements, in the same method. Most of those were relaxed by a learned potential and then loosely by DFT, which in a few left the potential's cell as it was.", "In our tests the cohesive energies of 22 transition metals missed by 0.4 eV per atom on average, and a compound carries its elements' errors in proportion.", "The states at the Fermi level are averaged over about 0.1 eV.", "The formation energy is relative to ω-Ti (lower in r²SCAN than its usual form), fcc Rh and hcp Zn."], "values": {"formation_energy_eV_per_atom": -0.814, "energy_above_hull_meV_per_atom": 41, "cohesive_energy_eV_per_atom": 5.07, "band_gap_eV": 0.0, "states_at_fermi_level_per_eV_per_atom": 0.25, "unenhanced_sommerfeld_coefficient_mJ_per_K2_per_mol_of_atoms": 0.59, "density_g_per_cm3": 9.5, "volume_Å3_per_atom": 13.94, "magnetic_order": "none", "dimensions_of_bonding": 3, "is_polar": false, "nearest_neighbours_Å": {"Ti–Rh": 2.62, "Rh–Zn": 2.63}, "neighbours": {"Ti": "8 Rh at 2.62 Å, 2 Zn at 2.95 Å and 4 Ti at 3.07 Å", "Rh": "4 Ti at 2.62 Å, 4 Zn at 2.63 Å and 6 Rh (1 at 2.93, 1 at 2.98 and 4 at 3.07 Å)", "Zn": "8 Rh at 2.63 Å, 2 Ti at 2.95 Å and 4 Zn at 3.07 Å"}, "lowest_mixture_of_other_formulas": [{"formula": "TiRh3Zn2", "space_group": "Cmmm", "share_of_atoms": 0.75, "formation_energy_eV_per_atom": -0.743, "structure_is_from": "Alexandria"}, {"formula": "TiRh", "space_group": "Cmcm", "share_of_atoms": 0.25, "formation_energy_eV_per_atom": -0.814, "structure_is_by_analogy": true}], "energy_above_that_mixture_meV_per_atom": -54}, "structure": {"cell": {"a": 3.073, "c": 5.907}, "sites": [["Ti", "1a", 0, 0, 0], ["Rh", "2h", 0.5, 0.5, 0.248], ["Zn", "1b", 0, 0, 0.5]], "relaxed_in": "r²SCAN", "before_relaxation": {"source": "a calculated one from the Open Quantum Materials Database", "space_group": "P4/mmm", "cell": {"a": 3.092, "c": 5.969}, "sites": [["Ti", "1a", 0, 0, 0], ["Rh", "2h", 0.5, 0.5, 0.2456], ["Zn", "1b", 0, 0, 0.5]]}}, "notes_on_the_results": {"notes": ["The crystal lies 41 meV per atom above another structure of this formula, one from the Materials Project in space group Fm-3m. That structure has a formation energy of −0.856 eV per atom and 13.8 Å³ per atom, and is listed with 4 atoms in its primitive cell. On its own mesh of k-points, that structure's gap is zero in r²SCAN.", "No lower state came from starting with parallel spins.", "It has no gap, as the valence and conduction bands overlap, by at least 0.30 eV."]}, "run_times": {"relaxation_and_ground_state": ["The learned potential PET-MAD, first guess at the structure, which DFT may not use (4 atoms): 14 s on 4 vCPUs (AMD EPYC).", "r²SCAN single point, 4 runs (4 atoms): from 5 s (512 k-points, spin-polarised, light settings) to 8 s (192 k-points, spin-polarised) on 4 vCPUs, summing to 26 s.", "r²SCAN relaxation (4 atoms, 648 k-points, 6 steps): 8 s on 4 vCPUs (AMD EPYC).", "r²SCAN relaxation (4 atoms, 3,600 k-points, 4 steps): 9 s on 16 vCPUs (AMD EPYC).", "r²SCAN single point with band energies, 3 runs (4 atoms, 810 k-points): from 7 s (bands at 35 k-points) to 11 s (bands at 26 k-points) on 4 vCPUs (Intel Xeon), summing to 27 s.", "r²SCAN single point with band energies (4 atoms, 810 k-points, bands at 1,111 k-points): 17 s on 16 vCPUs (Intel Xeon).", "Together these used 12 vCPU-minutes."]}}